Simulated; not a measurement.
{"formula": "FePd9Sn2", "space_group": "P4/mmm", "property": "magnetic moments under pressure", "method": {"name": "r²SCAN, from cells of slightly less and more volume with the shape and atoms relaxed, at 0 K", "program": "dft", "known_error": "In our tests of r²SCAN on three strongly magnetic metals, the net moment's fall with pressure was within 12% of the measured one in two of them, but three times too small in YFe₂, and in 29 crystals whose d ln m/d ln V was 1 or more, another meta-GGA found no magnetic order in half, and typically differed by a factor of two in the rest."}, "notes": ["The values leave out spin–orbit coupling.", "The remaining notes are on the crystal's structure and ground state.", "r²SCAN puts the magnetic metals Cr, Fe and Co too low in energy beside many of their compounds, so one that has been made can seem unstable, most of all where that element is among its competing phases.", "r²SCAN can give a metal moments that are too large, or that the real one lacks, and can choose the wrong order."], "values": {"log_moment_slope_with_log_volume": 0.1, "hydrostatic_bulk_modulus_GPa": 172}, "structure": {"cell": {"a": 3.969, "c": 11.799}, "sites": [["Fe", "1a", 0, 0, 0], ["Pd", "1c", 0.5, 0.5, 0], ["Pd", "2e", 0, 0.5, 0.5], ["Pd", "2h", 0.5, 0.5, 0.3299], ["Pd", "4i", 0, 0.5, 0.1575], ["Sn", "2g", 0, 0, 0.3281]], "relaxed_in": "r²SCAN", "starting_structure": "a calculated one from the Alexandria database"}, "ground_state": {"method": "r²SCAN", "program": "dft", "energy_above_hull_meV_per_atom": 17, "magnetic_order": "ferromagnetic"}, "notes_on_the_results": {"notes": ["With 2% less and more volume (steps of 0.02 in ln V), and the shape and atoms relaxed, in the same magnetic order, the pressure changes by +3.62 and −3.25 GPa, which is a bulk modulus of 172 GPa. Each 1% of volume changes a by 0.33% and c by 0.34%.", "The integral of the spin density's size, which is 0.44 μB per atom, changes by −0.21% when squeezed and by +0.18% when stretched, so d ln m/d ln V is 0.10. The net moment changes by −0.013 and +0.013 μB per formula unit."]}, "run_times": {"this_property": ["r²SCAN relaxation in a fixed cell, 5 runs (12 atoms, 486 k-points, spin-polarised): from 20 s (2 steps) to 37 s (3 steps) on 16 vCPUs (Intel Xeon), summing to 2.6 min."]}}